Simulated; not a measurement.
{"material": "amorphous Si₈₁Al₁₂Zr₇ oxynitride with 66% N", "nominal_atomic_percent": {"Al": 4.88, "N": 39.16, "O": 20.17, "Si": 32.94, "Zr": 2.85}, "how_its_cells_were_made": "The learned potential PET-MAD-S 1.6 cooled 6 melts of about 101 atoms (starting temperature 3700 to 4100 K) at 82 to 90 K/ps, with its pressure corrected to DFT's, to 45% of their starting temperature, and then to 300 K in a few ps. VASP, in r²SCAN+rVV10 without spin, then relaxed each glass's atoms and volume at 0 K. Springs kept the hot anions from pairing. So fast a quench leaves more disorder than a real glass has, and the composition may really crystallise or unmix.", "cell": "Number 2 of 6. One cell's values scatter about the glass's.", "atoms_in_the_cell": {"Al": 5, "N": 41, "O": 20, "Si": 34, "Zr": 3}, "structure": {"method": "A learned potential's quench, last relaxed in r²SCAN+rVV10 by our DFT code.", "cubic_cell_side_angstrom": 10.511, "positions_angstrom": {"Al": [[2.23, 2.83, 7.68], [2.1, 9.64, 6.9], [7.17, 6.74, 5.83], [7.1, 6.7, 2.52], [7.62, 5.41, 8.74]], "N": [[9.0, 4.4, 9.71], [9.06, 1.45, 5.03], [5.96, 8.26, 6.5], [0.57, 2.22, 9.76], [0.66, 7.4, 0.84], [7.81, 3.48, 1.27], [0.98, 4.15, 8.03], [1.73, 4.63, 3.77], [6.47, 2.2, 6.6], [0.15, 4.26, 1.35], [9.75, 8.48, 8.68], [2.59, 10.11, 5.14], [6.23, 4.06, 8.67], [6.92, 10.25, 4.95], [3.31, 8.23, 7.21], [10.38, 3.83, 5.61], [1.33, 9.76, 9.99], [8.99, 2.69, 7.81], [7.47, 5.33, 6.9], [1.95, 5.92, 6.2], [4.85, 10.49, 7.51], [8.53, 8.14, 5.97], [3.14, 8.53, 1.28], [3.79, 2.79, 8.58], [4.41, 1.32, 4.79], [1.89, 7.5, 3.67], [5.36, 4.06, 5.51], [8.51, 6.17, 1.44], [2.83, 5.83, 1.66], [5.47, 7.11, 1.33], [6.6, 9.51, 0.28], [6.7, 6.18, 4.18], [0.39, 9.83, 3.48], [1.49, 1.84, 3.88], [7.65, 10.23, 7.68], [6.67, 2.36, 3.71], [0.67, 8.7, 6.11], [3.94, 0.31, 10.24], [8.24, 0.25, 2.65], [5.33, 4.45, 2.54], [2.28, 0.81, 7.96]], "O": [[2.33, 2.71, 5.88], [2.22, 0.42, 1.82], [2.27, 3.11, 1.39], [5.02, 10.16, 2.06], [10.0, 6.28, 7.1], [5.98, 1.85, 1.04], [3.79, 5.55, 8.21], [1.59, 7.11, 8.81], [7.37, 8.44, 2.67], [7.18, 6.89, 9.58], [4.97, 8.16, 9.24], [3.98, 5.97, 4.39], [9.12, 8.83, 0.96], [10.28, 0.34, 8.01], [4.6, 8.33, 3.69], [9.71, 7.47, 3.26], [4.58, 4.69, 0.03], [10.47, 1.56, 1.73], [6.07, 1.33, 9.18], [8.62, 0.64, 9.97]], "Si": [[7.76, 1.08, 4.03], [0.9, 0.73, 2.74], [2.39, 6.06, 4.53], [5.43, 0.33, 0.59], [6.44, 3.98, 6.91], [9.94, 7.91, 6.98], [4.56, 4.27, 8.99], [9.64, 7.41, 1.62], [7.8, 9.6, 1.53], [1.75, 4.53, 2.05], [0.95, 0.68, 9.06], [4.51, 5.5, 1.4], [2.76, 1.3, 4.89], [0.74, 2.7, 0.88], [2.7, 6.67, 7.64], [1.19, 3.3, 4.67], [9.3, 2.57, 6.18], [2.05, 7.36, 1.89], [6.16, 7.88, 10.3], [10.16, 3.45, 8.8], [9.02, 4.65, 0.94], [0.51, 5.09, 6.7], [3.91, 1.06, 8.68], [5.37, 5.17, 4.2], [6.37, 0.86, 7.64], [0.66, 8.15, 9.72], [2.66, 10.01, 0.58], [4.84, 8.71, 7.73], [7.34, 9.29, 6.31], [1.38, 8.94, 4.52], [8.98, 10.13, 8.73], [4.63, 8.55, 2.12], [5.62, 2.43, 5.09], [6.43, 3.07, 2.19]], "Zr": [[7.62, 2.5, 9.91], [9.01, 9.16, 3.99], [4.82, 9.71, 5.05]]}}, "density": {"method": "The volume that VASP's r²SCAN+rVV10 gave after the learned potential's quench.", "known_error": "It was 4% from the measured density (root mean square) in 45 oxide glasses and dense films.", "g_per_cm3": 3.23}, "thermal_conductivity": {"method": "Calculated by the harmonic theory of Allen and Feldman, in r²SCAN+rVV10 without spin, by our plane-wave PAW DFT code. That relaxed the cell's atoms again at its volume, to 0.003 eV/Å, and found its force constants by perturbation theory, at 500 eV and Γ. They were interpolated to 4×4×4 wavevectors, with the long-ranged forces of the Born charges. A mode's diffusivity sums its couplings to the others by the heat flux, and we gave that sum's delta function a Gaussian's standard deviation of 1.7 meV, which is four spacings of the lower half of the modes. The modes have Bose–Einstein statistics, and the structure is frozen at every temperature. Anharmonicity, the long free paths of sound waves, any electrons' heat and a film's interfaces are left out.", "known_error": "It usually reads low, and it failed its check on films. For about 55 bulk oxide glasses at room temperature, it gave a median 0.8 of the measured value, and 0.65 to 1.1 for eight in ten. About a quarter of those were measured as diffusivities, which we multiplied by our own heat capacities. For 19 oxide and nitride films the median was 0.8 too, but that range was 0.5 to 1.6, and it predicted the changes between one laboratory's films no better than assuming none. In–Zn and In–Ga–Zn oxides read 0.45 to 0.75, and no oxide of Hf or Zr could be checked. Other temperatures are nearly unchecked, and the cold values can be much lower still, as Si₃N₄'s was at 100 K.", "cautions": ["Some of these results are doubtful; see the notes after them."], "at_300_k_w_per_m_k": 1.2, "along_x_y_and_z_at_300_k_w_per_m_k": [1.11, 1.31, 1.17], "by_temperature_w_per_m_k": {"100 K": 0.445, "150 K": 0.714, "200 K": 0.922, "250 K": 1.08, "300 K": 1.2, "400 K": 1.36, "500 K": 1.45, "600 K": 1.52}, "notes_on_the_results": {"cautions": ["In this cell, halving or doubling the Gaussian changes the value at 100 K by 11%."]}}, "dielectric_response": {"method": "Perturbation theory in r²SCAN+rVV10 by our DFT code, on a shifted 2×2×2 mesh, with the ions' part from the harmonic modes at Γ. One soft mode can dominate that part in a cell.", "known_error": "These weren't themselves checked against measurements. In 356 oxide cells both constants were a median 2% above those of a method in VASP, whose static constant erred by about 25% against measured oxides. That one was 1.6 to 1.8 times too high for five of nine films with much La or Zr, and only 0.4 to 0.6 of the four highest measured constants, those of Nb₂O₅, SrTa₂O₆, LaLuO₃ and a bismuth borate.", "electronic_dielectric_constant": 3.84, "static_dielectric_constant": 8.55, "mean_born_charges_e": {"Al": 2.74, "N": -2.4, "O": -2.05, "Si": 3.3, "Zr": 4.4}}, "run_times": ["r²SCAN+rVV10 relaxation, perturbation theory with a field and Allen–Feldman sums in our DFT code (103 atoms): 366 s on 16 vCPUs (AMD EPYC)."]}